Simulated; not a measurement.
{"formula": "Ba2RhPd3In4", "space_group": "P-4m2", "property": "optical response and colour of a metal", "method": {"name": "r²SCAN", "program": "dft", "known_error": "In our tests on 21 metals, its reflectance near 633 nm missed the measured one by 4 percentage points in the median, but by 19 to 28 in copper, TiN and AuAl₂, and in an earlier test by 38 in VN."}, "notes": ["The spectrum is that of independent particles, without local fields or spin–orbit coupling. The free electrons' damping isn't calculated, but taken as 0.1 eV. The transitions between bands are smeared by 0.1 eV, and their lifetimes, which would smooth peaks and dips, are left out.", "A reflectance is a flat surface's at normal incidence, and the colour is that of its mirror reflection in daylight. They and ε are means over polarisations. The film is free-standing and has that mean ε, and the sunlight is AM1.5G. The sphere is far smaller than the wavelength, and a value for a range is a mean over photon energy.", "The lowest plasmon is taken as the first energy at which ε₁ rises through zero with an ε₂ under 2, or under 5 if that zero is sharp. The strongest peak of energy loss can lie far higher. Over 8 eV ε₁ often grazes zero, so the plasmon can be many eV wide, and another zero could have counted. Its energy hasn't been tested against measurement."], "structure": {"cell": {"a": 4.736, "c": 10.876}, "sites": [["Ba", "2g", 0, 0.5, 0.2363], ["Rh", "1a", 0, 0, 0], ["Pd", "1b", 0.5, 0.5, 0], ["Pd", "2g", 0, 0.5, 0.6291], ["In", "1c", 0.5, 0.5, 0.5], ["In", "1d", 0, 0, 0.5], ["In", "2g", 0, 0.5, 0.8826]], "relaxed_in": "r²SCAN", "starting_structure": "a calculated one from the Alexandria database"}, "values": {"unscreened_plasma_energy_of_free_electrons_eV": 3.92, "least_unscreened_plasma_energy_over_polarisations_eV": 2.78, "polarisation_of_plasmon_and_onset": "across c", "lowest_plasmon_eV": 10.35, "interband_onset_eV": null, "reflectance_percent": {"450 nm": 48, "550 nm": 61, "633 nm": 63, "650 nm": 64}, "permittivity_at_633_nm": {"ε1": -8.3, "ε2": 11}, "interband_ε2": {"0.5 eV": 89, "0.75 eV": 46, "1 eV": 36, "1.25 eV": 26, "1.5 eV": 19, "2 eV": 11, "3 eV": 6.5, "5 eV": 3.9}, "plasmonic_quality_−ε1/ε2_at_633_nm": 0.73, "colour_CIELAB": {"L*": 82, "a*": -1, "b*": 10, "C*": 10}, "sunlight_absorbed_by_an_opaque_piece_percent": 34, "daylight_through_a_10_nm_film_percent": 39, "width_of_hyperbolic_range_eV": 0.0, "absorption_of_a_small_sphere_in_water_um2_per_um3": {"400 to 700 nm": 30, "700 to 1350 nm": 5.0}, "mean_interband_ε2_from_800_to_2500_nm": 39}, "ground_state": {"method": "r²SCAN", "program": "dft", "energy_above_hull_meV_per_atom": 31, "magnetic_order": "none"}, "notes_on_the_results": {"notes": ["The free electrons' plasma energy is 3.92 eV (4.4 across c and 2.8 along c). The plasmon is given for light polarised across c, where the crystal conducts best. That polarisation's ε₁ first rises through zero at 4.92 eV, but with an ε₂ of 3.5 that is too damped to count as a plasmon. With such a loss a zero counts only if its width is under a fifth of its energy, and this one's width is 2.78 eV. The lowest zero that is sharp, or has little loss, is the plasmon at 10.35 eV.", "For light polarised across c, the ε₂ of the transitions between bands is already over 1 at 0.3 eV, the lowest energy that is looked at, so no onset is given. A clear window, in which it stays under 1 just above the plasmon, is looked for only where the plasmon lies under 5 eV.", "At 633 nm, depending on the polarisation, it reflects 65% across c and 59% along c, a contrast of 6 points.", "The absorption of a small sphere of it in water has no strong, clear peak between 0.5 and 5 eV, but rises to 77 μm² per μm³ by 5 eV. The sphere's plasmon needs ε₁ near −3.5 and a small ε₂.", "From 3.29 eV to 4.29 eV, ε₁ is negative for one polarisation and positive for another, and that is the widest of several such stretches. But to count as hyperbolic it has to be larger in size than ε₂ in both, and no such range is 0.05 eV wide. Within that stretch it comes nearest at 4.12 eV, where ε is −1.1 + 4.2i across c and 1.3 + 6.5i along c."]}, "run_times": {"this_property": ["r²SCAN single point with independent-particle optics (10 atoms, 256 k-points, 128-point k-mesh for the optics, 173 bands, k·p interpolation between the k-points): 2.5 min on 4 vCPUs (AMD EPYC)."]}}